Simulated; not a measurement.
{"formula": "NiGaO3", "space_group": "P-1", "property": "refractive index and optical absorption", "method": {"name": "r²SCAN+U by independent particles, moved to HSE06's gap, without excitons, local fields, phonons or spin–orbit coupling", "program": "dft", "known_error": "We have no test on magnets, and in our tests on 54 other crystals with direct gaps over 1.2 eV, it missed the refractive index measured below the gap by 3% on average."}, "notes": ["The onsets share the error of HSE06's gap. In our tests on 44 magnetic insulators of 3d metals, HSE06 missed the measured gap, mostly an edge of absorption, by 0.7 eV on average, and was usually too wide.", "The remaining notes are on the crystal's structure and ground state.", "In our tests on oxides, the gap in r²SCAN with a U missed measured ones by 0.5 eV on average, and was about as often too wide as too narrow.", "r²SCAN+U can choose the wrong magnetic order, or give one to a crystal that really has none."], "caution": "Some of these results are doubtful; see the notes after them.", "structure": {"cell": {"a": 4.871, "b": 4.927, "c": 5.187, "alpha": 62.45, "beta": 89.3, "gamma": 62.32}, "sites": [["Ni", "2i", 0.1546, 0.1928, 0.4626], ["Ga", "2i", 0.3578, 0.7831, 0.0734], ["O", "2i", 0.049, 0.0075, 0.2537], ["O", "2i", 0.2529, 0.2919, 0.7481], ["O", "2i", 0.4294, 0.3167, 0.2421]], "relaxed_in": "r²SCAN+U (U = 2.4 eV on Ni)", "starting_structure": "a calculated one from the Alexandria database"}, "values": {"refractive_index_at_long_wavelengths": 2.49, "electronic_permittivity": 6.19, "refractive_index_at_589_nm": 2.88, "refractive_index_at_589_nm_by_polarisation": {"at 60° from b": 2.42, "at 12° from c": 3.04, "at 31° from a": 3.12}, "birefringence_at_long_wavelengths": 0.511, "birefringence_at_589_nm": 0.699, "abbe_number": null, "onset_of_direct_absorption_at_1_per_μm_eV": 2.19, "onset_above_band_gap_eV": 0.04, "onset_of_direct_absorption_at_10_per_μm_eV": 2.45, "direct_absorption_at_589_nm_per_μm": 0, "efficiency_of_an_ideal_solar_cell_0.5_μm_thick_by_direct_absorption_percent": 18.2}, "ground_state": {"method": "r²SCAN+U", "program": "dft", "energy_above_hull_meV_per_atom": 113, "magnetic_order": "antiferromagnetic"}, "notes_on_the_results": {"notes": ["Every transition is moved up by 1.43 eV, which makes the least direct gap 2.18 eV, as in HSE06. The band gap in HSE06 is 2.15 eV, and without phonons nothing is absorbed between the two.", "The transition across r²SCAN+U's least direct gap is weak: its Kane energy 2|p|²/m is 0.01 eV, as a mean over polarisations. No transition at that point up to 3.0 eV higher has a mean Kane energy of 1 eV.", "Some polarisation reaches 1 per μm at 2.18 eV, and at 2.39 eV all of them do, a spread of 0.21 eV. The first polarisation lies at 32° from b and the last at 17° from c, 70° apart.", "Up to 9 eV, the mean ε₂, smoothed, has peaks of 2.7 at 2.5 eV, 7.0 at 3.2 eV, 7.4 at 3.7 eV and 6.3 at 5.4 eV.", "The mean index rises by 0.0786 from 656 to 486 nm, for an Abbe number of 23.9, which doesn't count, since the crystal absorbs at or near those wavelengths.", "Sunlight (AM1.5G) offers 11.5 mA/cm² above the band gap of 2.15 eV, of which a film 500 nm thick on a mirror, with no reflection at its front, absorbs 10.7. With only the radiative loss of a perfect absorber with that gap, a film's efficiency would be 18.2%. That is as uncertain as the absorption near the edge.", "The shift exceeds the gap that it corrects, so the strength of the absorption near the edge is uncertain. Where that absorption is strong, the index is uncertain too, even at long wavelengths. In a magnet one shift for all transitions is crude, and those within an ion's own shell, which colour many such crystals, are missing."]}, "run_times": {"this_property": ["HSE06 single point with band energies (20 atoms, 48 k-points, bands at 8 k-points, spin-polarised): 62 s on 16 vCPUs (AMD EPYC).", "r²SCAN+U single point with independent-particle optics, 2 runs (20 atoms, 224 k-points, spin-polarised): 49 s (1 k-point for the optics, 45 empty bands) and 29 min (68 empty bands) on 16 vCPUs (AMD EPYC).", "Together these used 8.2 vCPU-hours."]}}